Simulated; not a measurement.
{"formula": "VS2F5", "space_group": "P1", "property": "electric field gradients and quadrupole couplings", "method": {"name": "r²SCAN+U+rVV10 (U = 1 eV on V)", "program": "dft", "known_error": "In our tests on 74 crystals, none a known magnet or with a U, 83 quadrupole couplings lay typically 10% from the measured ones, but small ones can be far off, and in four salts with nearly degenerate d orbitals Fe's Mössbauer splittings were mostly 1.6 to 3 times too large."}, "notes": ["The gradients are for atoms at rest. Vzz is the tensor's principal value of largest size. A coupling is the size of eQVzz/h, for the isotope's tabulated quadrupole moment Q (Stone, IAEA, INDC(NDS)-0833, 2021). A site's number counts its element's sites in the structure's order.", "The gradients are those of the magnetic state, whose order, uneven filling of the orbitals or slight distortion can give a site a gradient or an asymmetry that the structure's symmetry forbids. Where it makes a site's atoms differ, the largest is given. An NQR line leaves out the hyperfine field of that order, which would split it.", "The remaining notes are on the crystal's structure and ground state.", "r²SCAN+U+rVV10 can choose the wrong magnetic order, or give one to a crystal that really has none.", "A U can give moments to a compound with one d electron that really has none, as it does the metal SrVO₃, and VO₂, whose ions really pair."], "caution": "Some of these results are doubtful; see the notes after them.", "values": {"sites": {"V": {"Vzz_1e21_V_per_m2": 1.69, "asymmetry": 0.14, "Vzz_axis": "along a (towards a neighbouring F)", "isotope": "51V", "quadrupole_coupling_size_MHz": 2.12, "highest_NQR_line_MHz": 0.454}, "S1": {"Vzz_1e21_V_per_m2": 12.1, "asymmetry": 0.66, "isotope": "33S", "quadrupole_coupling_size_MHz": 20.3, "highest_NQR_line_MHz": 10.9}, "S2": {"Vzz_1e21_V_per_m2": 27.1, "asymmetry": 0.56, "isotope": "33S", "quadrupole_coupling_size_MHz": 45.5, "highest_NQR_line_MHz": 23.9}, "F1": {"Vzz_1e21_V_per_m2": 4.73, "asymmetry": 0.19}, "F2": {"Vzz_1e21_V_per_m2": 8.6, "asymmetry": 0.86}, "F3": {"Vzz_1e21_V_per_m2": 13.5, "asymmetry": 0.14}, "F4": {"Vzz_1e21_V_per_m2": 20.5, "asymmetry": 0.18}, "F5": {"Vzz_1e21_V_per_m2": 5.0, "asymmetry": 0.09}}}, "structure": {"cell": {"a": 3.857, "b": 5.952, "c": 6.186, "alpha": 71.76, "beta": 74.06, "gamma": 75.18}, "sites": [["V", "1a", 0, 0, 0], ["S", "1a", 0.5135, 0.4983, 0.5061], ["S", "1a", 0.7648, 0.6682, 0.5996], ["F", "1a", 0.1111, 0.6864, 0.0672], ["F", "1a", 0.1152, 0.0607, 0.6925], ["F", "1a", 0.5009, 0.9978, 0.0088], ["F", "1a", 0.8513, 0.9341, 0.3677], ["F", "1a", 0.8778, 0.2956, 0.0249]], "relaxed_in": "r²SCAN+U+rVV10 (U = 1 eV on V)", "starting_structure": "a calculated one from the Alexandria database"}, "ground_state": {"method": "r²SCAN+U+rVV10", "program": "dft", "energy_above_hull_meV_per_atom": 137, "magnetic_order": "antiferromagnetic"}, "notes_on_the_results": {"notes": ["At V, a coarser mesh of k-points changes the gradient by 5%.", "Among the atoms of V, Vzz lies along 2 different directions.", "By Löwdin's projections, V's d orbitals hold 2.96 electrons, and dxy + dx²−y² − (dxz + dyz)/2 − dz² is −0.19, with z along the axis of Vzz. These counts move charge from anions to cations, so they compare only between sites with like neighbours, and to about 0.03 electron. A positive imbalance makes Vzz more positive, but uneven p orbitals, which aren't counted, often outweigh it.", "At S1, S2, F1, F2, F3, F4 and F5, a coarser mesh of k-points may change the gradient by up to a quarter, or by 0.04 × 10²¹ V/m² where it is small.", "Where the asymmetry is near 1, Vzz's sign and axis say little.", "The remaining notes are on the crystal's structure and ground state.", "The electrons with a U may settle in several states, and this is the lowest that a search found in this cell.", "The crystal comes out as a metal with its U, which suits insulators: a U favours moments, and an order of charges or orbitals that would open a gap can be missed."]}, "run_times": {"this_property": ["r²SCAN+U+rVV10 single point with electric field gradients (32 atoms, 200 k-points, spin-polarised): 7.2 min on 32 vCPUs (AMD EPYC).", "r²SCAN+U+rVV10 single point with electric field gradients (32 atoms, 108 k-points, spin-polarised): 3.8 min on 16 vCPUs (AMD EPYC).", "r²SCAN+U+rVV10 single point (32 atoms, 224 k-points, spin-polarised): 7.6 min on 16 vCPUs (AMD EPYC).", "Together these used 6.9 vCPU-hours."]}}